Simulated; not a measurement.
{"formula": "Hf2VRu5B2", "space_group": "P4/mbm", "property": "optical response and colour of a metal", "method": {"name": "r²SCAN", "program": "dft", "known_error": "In our tests on 21 metals, its reflectance near 633 nm missed the measured one by 4 percentage points in the median, but by 19 to 28 in copper, TiN and AuAl₂, and in an earlier test by 38 in VN."}, "notes": ["The spectrum is that of independent particles, without local fields or spin–orbit coupling. The free electrons' damping isn't calculated, but taken as 0.1 eV. The transitions between bands are smeared by 0.1 eV, and their lifetimes, which would smooth peaks and dips, are left out.", "A reflectance is a flat surface's at normal incidence, and the colour is that of its mirror reflection in daylight. They and ε are means over polarisations. The film is free-standing and has that mean ε, and the sunlight is AM1.5G. The sphere is far smaller than the wavelength, and a value for a range is a mean over photon energy.", "The lowest plasmon is taken as the first energy at which ε₁ rises through zero with an ε₂ under 2, or under 5 if that zero is sharp. The strongest peak of energy loss can lie far higher. Over 8 eV ε₁ often grazes zero, so the plasmon can be many eV wide, and another zero could have counted. Its energy hasn't been tested against measurement."], "values": {"unscreened_plasma_energy_of_free_electrons_eV": 2.76, "least_unscreened_plasma_energy_over_polarisations_eV": 2.68, "polarisation_of_plasmon_and_onset": "none, as they are those of the mean ε", "lowest_plasmon_eV": 23.59, "interband_onset_eV": null, "reflectance_percent": {"450 nm": 56, "550 nm": 55, "633 nm": 58, "650 nm": 58}, "permittivity_at_633_nm": {"ε1": 14, "ε2": 34}, "interband_ε2": {"0.5 eV": 10, "0.75 eV": 9.8, "1 eV": 16, "1.25 eV": 20, "1.5 eV": 33, "2 eV": 33, "3 eV": 27, "5 eV": 13}, "colour_CIELAB": {"L*": 80, "a*": 1, "b*": 0, "C*": 1}, "sunlight_absorbed_by_an_opaque_piece_percent": 45, "daylight_through_a_10_nm_film_percent": 13, "width_of_hyperbolic_range_eV": 0.0, "absorption_of_a_small_sphere_in_water_um2_per_um3": {"400 to 700 nm": 7.5, "700 to 1350 nm": 2.0}, "mean_interband_ε2_from_800_to_2500_nm": 17}, "structure": {"cell": {"a": 9.287, "c": 3.045}, "sites": [["Hf", "4g", 0.1758, 0.6758, 0], ["V", "2a", 0, 0, 0], ["Ru", "2c", 0, 0.5, 0.5], ["Ru", "8j", 0.0694, 0.2131, 0.5], ["B", "4g", 0.3767, 0.8767, 0]], "relaxed_in": "r²SCAN", "starting_structure": "a calculated one from the Alexandria database"}, "ground_state": {"method": "r²SCAN", "program": "dft", "energy_above_hull_meV_per_atom": 0, "magnetic_order": "none"}, "notes_on_the_results": {"notes": ["The free electrons' plasma energy is 2.76 eV (2.7 across c and 2.9 along c). The mean ε₁ first rises through zero at 0.53 eV, but with an ε₂ of 14 that is too damped to count as a plasmon. The lowest zero that is sharp, or has little loss, is the plasmon at 23.59 eV.", "Up to 8 eV, the mean ε₂ of the transitions between bands has a local peak of 37 at 1.7 eV. It is already over 1 at 0.3 eV, the lowest energy that is looked at, so no onset is given. A clear window, in which it stays under 1 just above the plasmon, is looked for only where the plasmon lies under 5 eV.", "The absorption of a small sphere of it in water has no strong, clear peak between 0.5 and 5 eV, but rises to 40 μm² per μm³ by 5 eV. The sphere's plasmon needs ε₁ near −3.5 and a small ε₂.", "From 0.49 eV to 0.55 eV, ε₁ is negative for one polarisation and positive for another. But to count as hyperbolic it has to be larger in size than ε₂ in both, and no such range is 0.05 eV wide. Within that stretch it comes nearest at 0.52 eV, where ε is −6.1 + 16i across c and 6.0 + 12i along c."]}, "run_times": {"this_property": ["r²SCAN single point with independent-particle optics (20 atoms, 224 k-points, 112-point k-mesh for the optics, 315 bands, k·p interpolation between the k-points): 8.8 min on 4 vCPUs (Intel Xeon)."]}}